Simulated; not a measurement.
{"formula": "ZnSeO3", "space_group": "Pbca", "property": "thermal expansion", "method": {"name": "the quasi-harmonic approximation to first order (Grüneisen's relation), by finite displacements in r²SCAN", "program": "The DFT code for the forces and stresses, with our own scripts for the phonons and their sums", "known_error": "In our test of r²SCAN on 31 insulators without moments, mostly simple and all bonded in three dimensions, the mean coefficient near 300 K was typically 9% from the measured one, and nine in ten were within 20%, while the seven whose axes were compared, all uniaxial, were typically 1 × 10⁻⁶/K off along an axis and 4 at worst, which a crystal that expands more may exceed."}, "notes": ["The phonons are frozen waves at 4 special wavevectors, in supercells of up to 80 atoms, with the crystal pulled and pushed by up to 0.8%.", "The modes and the stiffness are kept as at 0 K, so above 300 K a real crystal's coefficient usually rises further than these do.", "The full quasi-harmonic approximation, which lets the crystal soften as it swells, tends to overshoot in insulators. Here the full approximation takes each frequency as a straight line in the strain. In our test on seven cubic crystals, a fifth to a third of its rise over the first-order value came from that simplification.", "The listed modes are at the volume of 0 K, and their Grüneisen parameters are for pressure from all sides. A single mode's is less sure than a group's, above all at a low frequency.", "Left out are defects, melting and other changes of phase, and any anharmonicity beyond the modes' shift with strain.", "A mean coefficient is over the directions, and at one temperature unless a range is named. The bulk moduli are Reuss's bound. Those at 0 and 300 K are the static lattice's at those temperatures' volumes, so they have only the softening that comes from swelling. The modes are grouped by frequency, and their Grüneisen parameters are weighted by heat capacity. Those, the thermal pressures and any compliances are at the volume of 0 K with zero-point motion, and the mean coefficient is the thermal pressure over three times the modulus there.", "Wavevectors q are in the reciprocal axes of the conventional cell.", "The remaining notes are on the crystal's structure and ground state.", "The gap in r²SCAN is typically 20 to 30% too narrow, by our tests."], "caution": "Some of these results are doubtful; see the notes after them.", "structure": {"cell": {"a": 6.222, "b": 11.983, "c": 7.246}, "sites": [["Zn", "8c", 0.1344, 0.0953, 0.1083], ["Se", "8c", 0.1098, 0.1425, 0.5439], ["O", "8c", 0.0185, 0.5933, 0.153], ["O", "8c", 0.1585, 0.5654, 0.5292], ["O", "8c", 0.1996, 0.233, 0.9666]], "relaxed_in": "r²SCAN", "starting_structure": "a measured one from the Crystallography Open Database"}, "values": {"mean_linear_expansion_at_300_K_1e-6_per_K": 12.4, "expansion_by_axis_at_300_K_1e-6_per_K": {"a": 27, "b": -6.7, "c": 16.5}, "thermal_pressure_by_axis_at_300_K_MPa_per_K": {"a": 2.8, "b": 1.7, "c": 1.2}, "compliances_at_0_K_per_TPa": {"S11": 14.3, "S22": 10.4, "S33": 23.3, "S12": -6.59, "S13": -1.18, "S23": -4.89}, "mean_linear_expansion_by_temperature_1e-6_per_K": {"100 K": 7.4, "200 K": 11.0, "300 K": 12.4, "400 K": 13.1, "500 K": 13.5, "700 K": null, "1000 K": null, "1300 K": null}, "mean_linear_expansion_from_300_to_1000_K_1e-6_per_K": null, "fully_quasi_harmonic_expansion_at_300_K_1e-6_per_K": 13.7, "mean_gruneisen_parameter_at_300_K": 0.7, "mean_frequency_by_third_of_the_modes_cm-1": {"lowest": 115, "middle": 285, "highest": 645}, "gruneisen_parameter_by_third_of_the_modes": {"lowest": 0.9, "middle": 0.6, "highest": 0.4}, "part_of_mean_expansion_by_third_of_the_modes_1e-6_per_K": {"lowest": 7.0, "middle": 3.9, "highest": 1.5}, "thermal_pressure_at_300_K_MPa_per_K": 1.6, "zero_point_swelling_percent_of_volume": 0.74, "volume_at_300_K_Å3_per_atom": 13.71, "density_at_300_K_g_per_cm3": 4.66, "static_bulk_modulus_GPa": 46, "bulk_modulus_at_0_K_GPa": 44, "bulk_modulus_at_300_K_GPa": 42, "heat_capacity_at_constant_pressure_at_300_K_J_per_K_mol_atoms": 19.4, "specific_heat_at_300_K_J_per_g_K": 0.503, "calculated_wavevectors": [{"at": "q = (0, 1/2, 0)", "percent_of_zone": 25.0, "modes_as_cm-1_and_gruneisen_parameter": [[24, -0.9], [24, -0.9], [44, 0.5], [44, 0.5], [68, 0.7], [68, 0.7], [77, 0.7], [77, 0.7], [82, 0.8], [82, 0.8], [91, 0.1], [91, 0.1], [93, 1.0], [93, 1.0], [102, 1.2], [102, 1.2], [104, 1.1], [104, 1.1], [112, 0.9], [112, 0.9], [125, 1.2], [125, 1.2], [125, 1.2], [125, 1.2], [133, 0.7], [133, 0.7], [143, 1.1], [143, 1.1], [148, 1.5], [148, 1.5], [150, 1.6], [150, 1.6], [152, 0.3], [152, 0.3], [154, 2.4], [154, 2.4], [158, 0.4], [158, 0.4], [161, 0.6], [161, 0.6], [169, 0.6], [169, 0.6], [192, 0.96], [192, 0.96], [206, 0.63], [206, 0.63], [210, 0.69], [210, 0.69], [216, 0.77], [216, 0.77], [216, 0.77], [216, 0.77], [226, 0.86], [226, 0.86], [228, 0.94], [228, 0.94], [276, 0.53], [276, 0.53], [278, 0.3], [278, 0.3], [281, 0.14], [281, 0.14], [303, 0.36], [303, 0.36], [313, 0.35], [313, 0.35], [335, 0.63], [335, 0.63], [345, 0.84], [345, 0.84], [355, 0.71], [355, 0.71], [372, 0.23], [372, 0.23], [382, 0.3], [382, 0.3], [391, 0.46], [391, 0.46], [406, 0.54], [406, 0.54], [425, 1.02], [425, 1.02], [436, 0.74], [436, 0.74], [473, 0.99], [473, 0.99], [498, 0.91], [498, 0.91], [514, 0.34], [514, 0.34], [516, 0.31], [516, 0.31], [530, 0.33], [530, 0.33], [538, 0.42], [538, 0.42], [659, 0.21], [659, 0.21], [672, 0.14], [672, 0.14], [683, 0.14], [683, 0.14], [686, 0.19], [686, 0.19], [710, 0.03], [710, 0.03], [742, 0.14], [742, 0.14], [760, 0.14], [760, 0.14], [783, 0.16], [783, 0.16], [807, 0.08], [807, 0.08], [812, 0.19], [812, 0.19], [821, 0.15], [821, 0.15], [862, 0.05], [862, 0.05]]}, {"at": "q = (0, 1/2, 1/2)", "percent_of_zone": 25.0, "modes_as_cm-1_and_gruneisen_parameter": [[51, 2.3], [51, 2.3], [51, 2.3], [51, 2.3], [64, 0.8], [64, 0.8], [64, 0.8], [64, 0.8], [89, 0.6], [89, 0.6], [89, 0.6], [89, 0.6], [99, 0.6], [99, 0.6], [99, 0.6], [99, 0.6], [110, 1.5], [110, 1.5], [110, 1.5], [110, 1.5], [124, 1.0], [124, 1.0], [124, 1.0], [124, 1.0], [136, 1.4], [136, 1.4], [136, 1.4], [136, 1.4], [143, 1.2], [143, 1.2], [143, 1.2], [143, 1.2], [158, 0.7], [158, 0.7], [158, 0.7], [158, 0.7], [164, 0.4], [164, 0.4], [164, 0.4], [164, 0.4], [181, 1.32], [181, 1.32], [181, 1.32], [181, 1.32], [209, 0.75], [209, 0.75], [209, 0.75], [209, 0.75], [220, 0.71], [220, 0.71], [220, 0.71], [220, 0.71], [227, 0.84], [227, 0.84], [227, 0.84], [227, 0.84], [270, 0.33], [270, 0.33], [270, 0.33], [270, 0.33], [296, 0.3], [296, 0.3], [296, 0.3], [296, 0.3], [318, 0.46], [318, 0.46], [318, 0.46], [318, 0.46], [347, 0.82], [347, 0.82], [347, 0.82], [347, 0.82], [380, 0.26], [380, 0.26], [380, 0.26], [380, 0.26], [400, 0.52], [400, 0.52], [400, 0.52], [400, 0.52], [429, 0.91], [429, 0.91], [429, 0.91], [429, 0.91], [484, 0.88], [484, 0.88], [484, 0.88], [484, 0.88], [513, 0.33], [513, 0.33], [513, 0.33], [513, 0.33], [540, 0.4], [540, 0.4], [540, 0.4], [540, 0.4], [664, 0.23], [664, 0.23], [664, 0.23], [664, 0.23], [686, 0.13], [686, 0.13], [686, 0.13], [686, 0.13], [724, 0.07], [724, 0.07], [724, 0.07], [724, 0.07], [767, 0.12], [767, 0.12], [767, 0.12], [767, 0.12], [813, 0.17], [813, 0.17], [813, 0.17], [813, 0.17], [828, 0.07], [828, 0.07], [828, 0.07], [828, 0.07]]}, {"at": "q = (1/2, 1/2, 0)", "percent_of_zone": 25.0, "modes_as_cm-1_and_gruneisen_parameter": [[61, 0.1], [61, 0.1], [61, 0.1], [61, 0.1], [83, 0.8], [83, 0.8], [83, 0.8], [83, 0.8], [87, 1.5], [87, 1.5], [87, 1.5], [87, 1.5], [100, 0.3], [100, 0.3], [100, 0.3], [100, 0.3], [114, 0.8], [114, 0.8], [114, 0.8], [114, 0.8], [130, 1.3], [130, 1.3], [130, 1.3], [130, 1.3], [131, 1.1], [131, 1.1], [131, 1.1], [131, 1.1], [143, 1.0], [143, 1.0], [143, 1.0], [143, 1.0], [155, 0.8], [155, 0.8], [155, 0.8], [155, 0.8], [170, 0.93], [170, 0.93], [170, 0.93], [170, 0.93], [184, 1.0], [184, 1.0], [184, 1.0], [184, 1.0], [196, 0.66], [196, 0.66], [196, 0.66], [196, 0.66], [218, 0.71], [218, 0.71], [218, 0.71], [218, 0.71], [225, 0.65], [225, 0.65], [225, 0.65], [225, 0.65], [282, 0.22], [282, 0.22], [282, 0.22], [282, 0.22], [291, 0.43], [291, 0.43], [291, 0.43], [291, 0.43], [319, 0.39], [319, 0.39], [319, 0.39], [319, 0.39], [351, 0.81], [351, 0.81], [351, 0.81], [351, 0.81], [382, 0.34], [382, 0.34], [382, 0.34], [382, 0.34], [395, 0.42], [395, 0.42], [395, 0.42], [395, 0.42], [438, 0.91], [438, 0.91], [438, 0.91], [438, 0.91], [479, 0.96], [479, 0.96], [479, 0.96], [479, 0.96], [515, 0.32], [515, 0.32], [515, 0.32], [515, 0.32], [538, 0.38], [538, 0.38], [538, 0.38], [538, 0.38], [652, 0.24], [652, 0.24], [652, 0.24], [652, 0.24], [696, 0.09], [696, 0.09], [696, 0.09], [696, 0.09], [712, 0.15], [712, 0.15], [712, 0.15], [712, 0.15], [768, 0.11], [768, 0.11], [768, 0.11], [768, 0.11], [816, 0.09], [816, 0.09], [816, 0.09], [816, 0.09], [836, 0.18], [836, 0.18], [836, 0.18], [836, 0.18]]}, {"at": "q = (1/2, 1/2, 1/2)", "percent_of_zone": 25.0, "modes_as_cm-1_and_gruneisen_parameter": [[69, 1.7], [69, 1.7], [69, 1.7], [69, 1.7], [78, 0.9], [78, 0.9], [78, 0.9], [78, 0.9], [91, 0.9], [91, 0.9], [91, 0.9], [91, 0.9], [96, 0.7], [96, 0.7], [96, 0.7], [96, 0.7], [119, 0.6], [119, 0.6], [119, 0.6], [119, 0.6], [122, 1.3], [122, 1.3], [122, 1.3], [122, 1.3], [133, 1.1], [133, 1.1], [133, 1.1], [133, 1.1], [148, 1.5], [148, 1.5], [148, 1.5], [148, 1.5], [156, 0.3], [156, 0.3], [156, 0.3], [156, 0.3], [165, 0.9], [165, 0.9], [165, 0.9], [165, 0.9], [192, 0.49], [192, 0.49], [192, 0.49], [192, 0.49], [193, 1.07], [193, 1.07], [193, 1.07], [193, 1.07], [222, 0.72], [222, 0.72], [222, 0.72], [222, 0.72], [224, 0.71], [224, 0.71], [224, 0.71], [224, 0.71], [282, 0.29], [282, 0.29], [282, 0.29], [282, 0.29], [290, 0.38], [290, 0.38], [290, 0.38], [290, 0.38], [318, 0.41], [318, 0.41], [318, 0.41], [318, 0.41], [351, 0.83], [351, 0.83], [351, 0.83], [351, 0.83], [382, 0.33], [382, 0.33], [382, 0.33], [382, 0.33], [396, 0.42], [396, 0.42], [396, 0.42], [396, 0.42], [440, 0.88], [440, 0.88], [440, 0.88], [440, 0.88], [478, 0.97], [478, 0.97], [478, 0.97], [478, 0.97], [514, 0.32], [514, 0.32], [514, 0.32], [514, 0.32], [535, 0.37], [535, 0.37], [535, 0.37], [535, 0.37], [655, 0.26], [655, 0.26], [655, 0.26], [655, 0.26], [690, 0.09], [690, 0.09], [690, 0.09], [690, 0.09], [714, 0.13], [714, 0.13], [714, 0.13], [714, 0.13], [767, 0.11], [767, 0.11], [767, 0.11], [767, 0.11], [815, 0.07], [815, 0.07], [815, 0.07], [815, 0.07], [833, 0.19], [833, 0.19], [833, 0.19], [833, 0.19]]}]}, "measured": ["Measured on ZnSeO3 (orthorhombic): density 4.75 g/cm³ (calculated from X-ray cell).", "Measured on ZnSeO3 (β): density 4.71 g/cm³.", "Measured: volume 13.40 Å³/atom (diffraction)."], "ground_state": {"method": "r²SCAN", "program": "dft", "energy_above_hull_meV_per_atom": 0, "magnetic_order": "none"}, "notes_on_the_results": {"notes": ["As a check, a set that samples the zone more coarsely (one special wavevector, in a supercell of 80 atoms) gives a mean coefficient of 12.5 × 10⁻⁶/K and a mean Grüneisen parameter of 0.70, both at 300 K. Along an axis the two sets' coefficients differ by up to 1.4 × 10⁻⁶/K. Both sets were chosen by the learned potentials PET-OMAD and PET-MAD, which give 13.5 and 14.5 × 10⁻⁶/K for the mean coefficient at 300 K, on structures that the potentials relaxed and DFT didn't.", "By 700 K its length along an axis has changed by over 1.7%, beyond which this first-order theory isn't trusted. At face value, and if the crystal stays solid, its mean coefficients in 10⁻⁶/K are 13.9 at 700 K, 14.1 at 1000 K, 14.1 at 1300 K and an average of 13.6 from 300 to 1000 K, none of which is counted as a result.", "In the coarser set of wavevectors, the Grüneisen parameters of the groups of modes differ by up to 0.02, and their mean frequencies by up to 2%.", "Modes with a negative Grüneisen parameter cancel under 1% of what the rest adds to the mean coefficient. In the coarser set that share is 0%.", "In DFT the crystal has no imaginary mode at the wavevectors that were calculated for these numbers, near the volume that zero-point motion gives it. It is stable throughout the zone in the learned potentials PET-OMAD, PET-MAD and PET-OMat, on structures that the potentials relaxed and DFT didn't.", "A separate calculation of its harmonic spectrum, by frozen waves, found no imaginary mode at its own wavevectors.", "The remaining notes are on the crystal's structure and ground state.", "Only estimates put some other structures of this formula higher, so one may still be lower. They rest partly on a stored DFT result in the DFT code's r²SCAN+rVV10, shifted by a fit to the scale of the DFT code's r²SCAN, and partly on a structure that a learned potential relaxed, and DFT didn't."]}, "run_times": {"this_property": ["The learned potential PET-OMAD, relaxation, and quasi-harmonic phonons in supercells (40-atom unit cell): 4.9 min on 16 vCPUs (AMD EPYC).", "The learned potential PET-MAD, relaxation, and quasi-harmonic phonons in supercells (40-atom unit cell): 8.8 min on 16 vCPUs (AMD EPYC).", "The learned potential PET-OMat, relaxation, and quasi-harmonic phonons in supercells (40-atom unit cell): 4.8 min on 16 vCPUs (AMD EPYC).", "r²SCAN single point, 496 runs: from 8 s (40 atoms, 48 k-points) to 94 s (80 atoms, 12 k-points) on 16 vCPUs, summing to 4.7 h.", "Together these used 80 vCPU-hours."]}}